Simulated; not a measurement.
{"formula": "VPO4", "space_group": "Pnma", "property": "refractive index and optical absorption", "method": {"name": "r²SCAN+U by independent particles, moved to HSE06's gap, without excitons, local fields, phonons or spin–orbit coupling", "program": "dft", "known_error": "We have no test on magnets, and in our tests on 54 other crystals with direct gaps over 1.2 eV, it missed the refractive index measured below the gap by 3% on average."}, "notes": ["The onsets share the error of HSE06's gap. In our tests on seven magnetic oxides of Ti or V, HSE06's gap was 0.9 to 2.2 eV wider than the measured one.", "Coordinates of k are in the reciprocal axes of the conventional cell.", "The remaining notes are on the crystal's structure and ground state.", "In our tests on oxides, the gap in r²SCAN with a U missed measured ones by 0.5 eV on average, and was about as often too wide as too narrow.", "r²SCAN+U can choose the wrong magnetic order, or give one to a crystal that really has none."], "caution": "Some of these results are doubtful; see the notes after them.", "structure": {"cell": {"a": 9.925, "b": 5.793, "c": 4.873}, "sites": [["V", "4c", 0.2321, 0.25, 0.0227], ["P", "4c", 0.4041, 0.25, 0.5899], ["O", "4c", 0.0538, 0.25, 0.8552], ["O", "4c", 0.3762, 0.25, 0.2855], ["O", "8d", 0.1692, 0.5451, 0.2396]], "relaxed_in": "r²SCAN+U (U = 1 eV on V)", "starting_structure": "a calculated one from the Alexandria database"}, "values": {"refractive_index_at_long_wavelengths": 1.79, "electronic_permittivity": 3.21, "refractive_index_at_589_nm": 1.83, "refractive_index_at_589_nm_by_polarisation": {"along a": 1.85, "along b": 1.78, "along c": 1.86}, "birefringence_at_long_wavelengths": 0.074, "birefringence_at_589_nm": 0.078, "abbe_number": 26, "onset_of_direct_absorption_at_1_per_μm_eV": 3.21, "onset_above_band_gap_eV": 0.12, "onset_of_direct_absorption_at_10_per_μm_eV": 3.81, "direct_absorption_at_589_nm_per_μm": 0, "efficiency_of_an_ideal_solar_cell_0.5_μm_thick_by_direct_absorption_percent": 2.6}, "ground_state": {"method": "r²SCAN+U", "program": "dft", "energy_above_hull_meV_per_atom": 38, "magnetic_order": "antiferromagnetic"}, "notes_on_the_results": {"notes": ["Every transition is moved up by 1.68 eV, which makes the least direct gap 3.17 eV, as in HSE06. The band gap in HSE06 is 3.08 eV, and without phonons nothing is absorbed between the two.", "The transition across r²SCAN+U's least direct gap, at a point near k = (0.45, 0.34, 0), is forbidden or nearly so: its Kane energy 2|p|²/m is under 0.01 eV. No transition at that point up to 3.0 eV higher has a mean Kane energy of 1 eV.", "Some polarisation reaches 1 per μm at 3.20 eV, and at 3.79 eV all of them do, a spread of 0.60 eV. By axis, it is first reached at 3.79 eV along a, 3.20 eV along b and 3.21 eV along c.", "Up to 10 eV, the mean ε₂, smoothed by 0.1 eV, has 5 peaks, of which the lowest in energy and the most prominent are 1.0 at 3.9 eV, 2.5 at 5.8 eV, 2.1 at 7.0 eV and 3.0 at 8.0 eV.", "Sunlight (AM1.5G) offers 1.4 mA/cm² above the band gap of 3.08 eV, of which a film 500 nm thick on a mirror, with no reflection at its front, absorbs 1.0 by direct transitions. With only the radiative loss of a perfect absorber with that gap, a film's efficiency would be 2.6%. That is as uncertain as the absorption near the edge.", "The shift exceeds the gap that it corrects, so the strength of the absorption near the edge is uncertain. Where that absorption is strong, the index is uncertain too, even at long wavelengths. In a magnet one shift for all transitions is crude, and those within an ion's own shell, which colour many such crystals, are missing.", "The remaining notes are on the crystal's structure and ground state.", "The crystal lies 38 meV per atom above another structure of this formula, a measured one (COD 8103857) in space group Cmcm."]}, "run_times": {"this_property": ["HSE06 single point with band energies (24 atoms, 32 k-points, bands at 2 k-points, spin-polarised): 79 s on 16 vCPUs (AMD EPYC).", "r²SCAN+U single point with independent-particle optics (24 atoms, 144 k-points, 72-point k-mesh for the optics, 169 bands, k·p interpolation between the k-points, spin-polarised): 79 s on 16 vCPUs (AMD EPYC).", "r²SCAN+U single point with independent-particle optics (24 atoms, 144 k-points, 1 k-point for the optics, 50 empty bands, spin-polarised): 73 s on 16 vCPUs (AMD EPYC).", "Together these used 62 vCPU-minutes."]}}